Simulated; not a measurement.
{"material": "amorphous SiO₂/largely crystalline HfO₂ with an oxide layer of 75% Lu and 25% Dy", "family": "dipole layers between amorphous silica and largely crystalline hafnia", "design": {"dopant": "Dy", "codopant": "Lu", "share": 75}, "added_cations_1e14_per_cm2": {"Dy": 1.81, "Lu": 5.44}, "method": "Learned potentials made this structure. NEP89 quenched the two films, and PET-MAD relaxed them, and then, with every mass set to 25 u, melted the middle of the stack at 5000 K, held it at 3200 K for 4.5 ps, cooled it to 1400 K in 9 ps and then to 100 K, and relaxed it. r²SCAN in our DFT code at 500 eV (PAW, Γ point, dipole correction) then relaxed it for up to 12 steps, towards 0.12 eV/Å. Atoms tagged 0 stayed where the potentials put them, and those tagged 2 moved as one body. The undoped stacks' and crystalline oxides' values were calculated beforehand in our DFT code, with the same PAW files. A threshold shift is the vacuum step of a blank, which is the same stack with a layer of HfO₂, less this stack's. The learned potential is poor for open 4f shells, so it melted Y in place of Dy, and only the DFT relaxation tells the two apart. There Dy is trivalent, with its 4f electrons held in the core, so their levels are left out of the gap.", "check_against_measurements": "This method missed its check: for six elements, differences between mean shifts were 0.32 V off, where 0.25 was allowed and predicting no change gives 0.44. That supports a large change's direction, and not its size. The other quantities are unchecked. Measured with Dy alone, in other stacks: about −0.25 V from a 1 nm cap, of which an unknown share reached the interface (Van Elshocht et al., Journal of Vacuum Science and Technology B 27, 209, 2009). No measured shift was compared for Lu.", "limits": "There is no silicon channel, gate metal or fixed charge, and the layer was put at the interface by hand. The potentials have no explicit long-range electrostatics. PET-MAD's energies favour large dipoles more than r²SCAN's do, so it probably exaggerates differences between layers. The slab's free faces can set its gap. The melt's height is fixed by an assumed volume for each oxide, which the added thickness mostly repeats.", "note": "This is one small glass. Its step scatters from glass to glass by 0.6 to 1.2 V, depending on the layer, so only the mean of many is a prediction. A state's shares are as our DFT code divides it among the atoms, and another division would give other shares.", "caution": "Some of these results are doubtful; see the notes after them.", "zero_of_the_shifts": "The blank only adds HfO₂ to HfO₂, which should shift nothing, yet its vacuum step lies 0.26 ± 0.05 V from that of the stack with no layer, for an unknown cause. So the zero of these shifts is unsure by about that much, and those from the blank were mostly more negative than the measured ones.", "threshold_shift_of_all_cells_V": {"mean": -0.384, "standard_error": 0.072, "cells": 127, "mean_from_the_stack_with_no_layer": -0.117}, "r2SCAN": {"vacuum_step_hafnia_less_silica_eV": 0.338, "slab_gap_eV": 3.694, "highest_filled_state_shares": {"O": 0.94, "Si": 0.0, "Hf": 0.05, "Dy": 0.0, "Lu": 0.01}, "lowest_empty_state_shares": {"O": 0.68, "Si": 0.29, "Hf": 0.01, "Dy": 0.01, "Lu": 0.01}, "threshold_shift_V": -1.882, "largest_force_left_eV_per_angstrom": 0.109, "dopants": {"Dy": {"effective_coordination_number": 4.88, "oxygen_bond_angstrom": 2.233, "share_of_its_oxygens_on_Si": 0.8, "share_of_its_oxygens_on_Hf": 0.4}, "Lu": {"effective_coordination_number": 5.58, "oxygen_bond_angstrom": 2.222, "share_of_its_oxygens_on_Si": 0.32, "share_of_its_oxygens_on_Hf": 0.79}}, "Si_O_Si_bridges": 40, "oxygens_on_one_Si": 15, "O_O_bonds": 0}, "structure_from_the_learned_potentials": {"cell_angstrom": [10.5, 10.5, 29.0], "elements": "O Si Si Si O O O Si O O O O O O O Si O O Si Si O O Si O O Si O O Si O Si O Si O Si O O O Si O O O O O Si Si O O O Si O O O O Si O O Si O O O O O Si O Si O Si Si Si O O O O O Hf O Hf O O Hf Hf Hf Hf Hf O O O Hf O O O O Hf O Hf O O O O O O O O O O O O O Hf O Hf Hf O Hf Hf O O O O Hf Hf O O O Hf O O Hf O Hf Hf Hf O O O Hf O O O O Hf O O Dy O O O Lu Lu Lu O O O O Lu O O O Dy Lu O O Lu", "tags": "11101010011010101100010010001110100001111110111101101010100001010011101011112111111121212122222122121222122212212221111121112221112222112212212111111111111111111111", "positions_angstrom": [[9.631, 9.19, 13.537], [6.704, 8.448, 10.476], [1.606, 10.099, 10.839], [6.634, 8.382, 7.463], [5.413, 2.718, 12.977], [3.826, 2.789, 8.777], [6.538, 2.992, 18.125], [9.465, 2.589, 8.23], [0.504, 2.255, 7.766], [7.308, 4.157, 13.724], [1.334, 9.008, 9.666], [0.215, 10.23, 7.724], [4.864, 0.225, 13.038], [9.564, 5.928, 6.043], [5.303, 8.71, 11.293], [0.152, 10.073, 6.088], [10.24, 4.79, 10.796], [6.903, 6.836, 10.292], [8.408, 1.641, 5.794], [4.251, 2.934, 7.238], [5.741, 6.997, 7.464], [1.802, 1.143, 9.874], [5.97, 5.375, 7.385], [7.142, 5.053, 6.322], [5.597, 5.011, 11.657], [5.689, 0.572, 6.056], [8.088, 7.968, 6.919], [10.138, 7.206, 8.353], [9.238, 3.513, 10.94], [1.52, 5.221, 12.63], [6.647, 5.247, 10.396], [8.391, 1.663, 7.428], [2.954, 2.503, 10.093], [6.766, 9.087, 8.905], [2.854, 0.858, 6.101], [1.548, 0.157, 5.429], [4.211, 0.313, 5.386], [9.377, 2.364, 9.812], [0.462, 7.592, 9.75], [5.587, 8.547, 15.738], [7.818, 4.246, 10.862], [7.867, 9.008, 11.457], [2.119, 3.814, 10.42], [4.683, 4.481, 6.938], [9.064, 8.24, 12.334], [4.27, 9.307, 12.41], [3.768, 8.406, 13.646], [7.582, 6.724, 16.035], [3.076, 2.492, 6.176], [7.035, 8.189, 16.321], [1.555, 6.409, 10.092], [6.43, 4.784, 8.821], [10.094, 7.816, 11.083], [9.149, 4.119, 7.834], [5.718, 4.297, 13.143], [2.651, 0.53, 7.711], [3.0, 2.051, 13.954], [9.586, 7.378, 6.82], [9.504, 0.503, 5.395], [8.792, 3.213, 5.395], [6.974, 1.133, 5.205], [3.718, 1.89, 11.324], [6.045, 9.573, 6.55], [4.141, 1.724, 12.905], [5.433, 1.809, 7.092], [8.686, 4.574, 6.34], [9.566, 2.937, 12.381], [7.789, 2.687, 14.433], [1.33, 5.098, 11.037], [1.196, 0.878, 8.345], [9.288, 3.145, 14.914], [10.424, 8.464, 5.923], [8.325, 0.006, 19.786], [2.97, 9.759, 11.547], [0.152, 5.483, 18.067], [8.477, 6.466, 18.096], [10.184, 1.33, 21.98], [3.24, 3.859, 19.581], [2.785, 5.69, 18.726], [1.37, 7.96, 19.62], [4.6, 6.636, 18.753], [1.511, 7.067, 17.746], [10.092, 9.348, 19.528], [6.728, 9.326, 19.686], [6.684, 5.109, 23.368], [4.903, 2.608, 20.148], [4.936, 9.061, 23.733], [3.025, 6.561, 16.105], [4.936, 7.693, 22.263], [6.466, 0.417, 17.561], [3.18, 3.859, 21.783], [6.684, 6.577, 21.974], [10.188, 3.859, 21.786], [10.184, 5.108, 23.371], [3.182, 1.33, 21.977], [10.355, 4.075, 16.481], [4.931, 3.812, 23.733], [1.437, 9.058, 23.734], [3.443, 8.266, 17.997], [10.183, 6.578, 21.978], [8.447, 4.7, 16.983], [1.436, 3.811, 23.745], [1.433, 1.001, 23.795], [8.434, 1.004, 23.794], [8.603, 6.828, 12.929], [8.43, 6.256, 23.792], [6.691, 3.857, 21.785], [4.935, 1.002, 23.787], [8.344, 5.3, 19.698], [4.935, 2.443, 22.262], [6.692, 9.106, 21.779], [10.118, 9.447, 16.066], [1.433, 7.693, 22.26], [1.433, 6.254, 23.792], [8.435, 7.695, 22.26], [3.521, 8.572, 15.675], [6.977, 8.171, 17.974], [10.114, 2.697, 17.903], [3.75, 3.032, 17.787], [1.195, 10.452, 19.951], [10.184, 10.355, 23.366], [2.947, 9.663, 19.571], [9.861, 10.44, 17.729], [8.474, 7.944, 20.057], [3.186, 6.579, 21.978], [6.686, 10.358, 23.364], [10.186, 9.107, 21.779], [6.241, 5.688, 18.091], [4.938, 1.477, 18.434], [0.524, 0.565, 15.299], [1.433, 2.446, 22.269], [8.436, 2.447, 22.267], [3.183, 10.354, 23.364], [8.439, 3.813, 23.744], [4.856, 5.141, 20.09], [3.101, 0.57, 18.137], [3.183, 5.107, 23.369], [6.688, 1.329, 21.975], [4.97, 10.415, 19.795], [4.936, 6.255, 23.795], [8.438, 9.061, 23.736], [6.666, 4.172, 19.728], [3.183, 9.106, 21.778], [4.002, 0.08, 15.711], [10.004, 0.915, 13.383], [7.835, 1.188, 13.85], [1.492, 8.642, 16.232], [9.963, 7.914, 17.686], [8.349, 1.537, 18.288], [10.126, 3.942, 19.654], [6.182, 0.296, 15.366], [0.367, 5.598, 15.137], [8.337, 2.73, 20.118], [6.67, 2.506, 15.598], [5.107, 7.881, 20.152], [2.388, 1.492, 16.15], [1.521, 3.036, 20.117], [0.401, 0.118, 11.655], [4.858, 4.904, 14.359], [9.698, 5.124, 13.424], [2.516, 5.031, 14.699], [7.992, 9.395, 15.786], [1.729, 3.507, 15.922], [6.467, 4.58, 16.305]]}, "structure_after_r2SCAN": {"cell_angstrom": [10.5, 10.5, 29.0], "elements": "O Si Si Si O O O Si O O O O O O O Si O O Si Si O O Si O O Si O O Si O Si O Si O Si O O O Si O O O O O Si Si O O O Si O O O O Si O O Si O O O O O Si O Si O Si Si Si O O O O O Hf O Hf O O Hf Hf Hf Hf Hf O O O Hf O O O O Hf O Hf O O O O O O O O O O O O O Hf O Hf Hf O Hf Hf O O O O Hf Hf O O O Hf O O Hf O Hf Hf Hf O O O Hf O O O O Hf O O Dy O O O Lu Lu Lu O O O O Lu O O O Dy Lu O O Lu", "tags": "11101010011010101100010010001110100001111110111101101010100001010011101011112111111121212122222122121222122212212221111121112221112222112212212111111111111111111111", "positions_angstrom": [[9.686, 9.172, 13.48], [6.775, 8.44, 10.455], [1.671, 10.07, 10.773], [6.634, 8.382, 7.463], [5.492, 2.648, 12.721], [3.826, 2.789, 8.777], [6.326, 2.789, 17.805], [9.465, 2.589, 8.23], [0.504, 2.255, 7.766], [7.298, 4.072, 13.599], [1.343, 9.022, 9.581], [0.215, 10.23, 7.724], [4.878, 0.151, 12.951], [9.564, 5.928, 6.043], [5.39, 8.63, 11.283], [0.152, 10.073, 6.088], [10.303, 4.782, 10.455], [7.016, 6.842, 10.232], [8.408, 1.641, 5.794], [4.251, 2.934, 7.238], [5.741, 6.997, 7.464], [1.776, 1.174, 9.856], [5.97, 5.375, 7.385], [7.142, 5.053, 6.322], [5.619, 5.027, 11.56], [5.689, 0.572, 6.056], [8.088, 7.968, 6.919], [10.138, 7.206, 8.353], [9.319, 3.557, 10.852], [1.37, 5.254, 12.543], [6.718, 5.269, 10.365], [8.391, 1.663, 7.428], [2.95, 2.501, 10.082], [6.766, 9.087, 8.905], [2.854, 0.858, 6.101], [1.548, 0.157, 5.429], [4.211, 0.313, 5.386], [9.338, 2.328, 9.796], [0.503, 7.599, 9.714], [5.467, 8.325, 15.43], [7.893, 4.288, 10.856], [7.956, 9.043, 11.373], [2.212, 3.848, 10.454], [4.683, 4.481, 6.938], [9.106, 8.248, 12.272], [4.276, 9.234, 12.301], [3.633, 8.332, 13.446], [7.466, 6.491, 15.708], [3.076, 2.492, 6.176], [6.922, 7.958, 15.983], [1.63, 6.449, 10.039], [6.43, 4.784, 8.821], [10.167, 7.81, 11.062], [9.149, 4.119, 7.834], [5.73, 4.224, 12.987], [2.651, 0.53, 7.711], [3.106, 2.061, 13.859], [9.586, 7.378, 6.82], [9.504, 0.503, 5.395], [8.792, 3.213, 5.395], [6.974, 1.133, 5.205], [3.72, 1.796, 11.243], [6.045, 9.573, 6.55], [4.206, 1.671, 12.797], [5.433, 1.809, 7.092], [8.686, 4.574, 6.34], [9.779, 3.053, 12.275], [7.745, 2.534, 14.204], [1.321, 5.124, 10.941], [1.196, 0.878, 8.345], [9.244, 2.951, 14.716], [10.424, 8.464, 5.923], [8.134, -0.23, 19.502], [3.102, 9.735, 11.306], [-0.05, 5.286, 17.881], [8.31, 6.287, 17.84], [9.978, 1.084, 21.65], [3.033, 3.632, 19.265], [2.563, 5.448, 18.397], [1.189, 7.747, 19.288], [4.382, 6.4, 18.394], [1.313, 6.836, 17.427], [9.895, 9.133, 19.2], [6.534, 9.099, 19.35], [6.478, 4.863, 23.038], [4.694, 2.386, 19.821], [4.729, 8.815, 23.403], [3.068, 6.362, 15.914], [4.729, 7.447, 21.933], [6.32, 0.168, 17.323], [2.973, 3.613, 21.453], [6.477, 6.331, 21.644], [9.981, 3.612, 21.456], [9.977, 4.862, 23.041], [2.975, 1.084, 21.647], [10.23, 3.883, 16.314], [4.724, 3.566, 23.403], [1.23, 8.812, 23.404], [3.257, 8.103, 17.712], [9.976, 6.332, 21.648], [8.309, 4.482, 16.709], [1.229, 3.565, 23.415], [1.226, 0.755, 23.465], [8.227, 0.758, 23.464], [8.584, 6.849, 12.832], [8.224, 6.01, 23.462], [6.484, 3.611, 21.455], [4.728, 0.756, 23.457], [8.132, 5.081, 19.411], [4.728, 2.197, 21.932], [6.485, 8.86, 21.45], [10.022, 9.255, 15.736], [1.227, 7.447, 21.93], [1.226, 6.008, 23.462], [8.228, 7.449, 21.93], [3.398, 8.435, 15.499], [6.867, 7.971, 17.63], [9.971, 2.464, 17.637], [3.561, 2.793, 17.451], [0.983, 10.226, 19.653], [9.977, 10.109, 23.036], [2.741, 9.439, 19.308], [9.636, 10.223, 17.411], [8.294, 7.694, 19.708], [2.979, 6.332, 21.648], [6.48, 10.112, 23.034], [9.98, 8.861, 21.449], [6.086, 5.511, 17.8], [4.762, 1.228, 18.15], [0.513, 0.426, 15.154], [1.227, 2.2, 21.939], [8.229, 2.201, 21.937], [2.976, 10.108, 23.034], [8.232, 3.566, 23.414], [4.638, 4.92, 19.74], [2.895, 0.38, 17.915], [2.976, 4.861, 23.039], [6.481, 1.083, 21.645], [4.793, 10.192, 19.504], [4.729, 6.009, 23.465], [8.231, 8.815, 23.406], [6.46, 3.961, 19.422], [2.977, 8.86, 21.448], [3.934, -0.078, 15.563], [10.068, 0.987, 13.301], [7.869, 1.11, 13.48], [1.354, 8.376, 15.889], [9.814, 7.708, 17.34], [8.178, 1.305, 17.996], [9.906, 3.729, 19.378], [6.098, 0.076, 15.138], [0.328, 5.565, 15.111], [8.117, 2.505, 19.793], [6.623, 2.255, 15.333], [4.915, 7.637, 19.797], [2.331, 1.392, 15.997], [1.324, 2.816, 19.793], [0.519, 0.055, 11.667], [4.814, 4.749, 14.189], [9.613, 5.136, 13.43], [2.462, 4.873, 14.528], [7.853, 9.181, 15.438], [1.562, 3.349, 15.636], [6.329, 4.344, 16.072]]}, "notes_on_the_results": {"known_limit": "Where our DFT code holds a lanthanide's 4f shell in the core, it uses pslibrary's PAW files with an added f projector. That projector was set by agreement with VASP, so a repeat in VASP isn't wholly independent. "}, "run_times": ["melt and quench of 2 cells with the learned potential PET-MAD, 64 runs (164 atoms): 2,667 to 5,602 s each on 4 vCPUs (AMD EPYC, Intel Xeon).", "r²SCAN relaxation in our DFT code, 127 runs (164 atoms): 112 to 2,844 s each on 16 vCPUs (AMD EPYC, Intel Xeon).", "HSE06 single point in our DFT code, 4 runs (164 atoms): 563 to 2,771 s each on 16 vCPUs (AMD EPYC, Intel Xeon)."]}